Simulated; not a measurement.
{"film": "amorphous In–Zn oxide (In:Zn = 1:3)", "defect": "an oxygen vacancy", "method": "Plane-wave PAW DFT in VASP 6.6.1, with the potentials In_d, Ga_d_GW, Zn, O and H, at 450 eV, in a periodic amorphous cell of about 72 metal atoms, made self-consistent at the one k-point (¼, ¼, ¼). Each run begins with a rough one in PBEsol, which in a charged cell gives a BRMIX warning, as it starts from neutral atoms. Every run is a single point at a structure that r²SCAN relaxed in our DFT code, in a cell that a learned potential had quenched. A defect's structure is a minimum from a search about one site. It needn't be the lowest there, nor its charge the stable one. The cell has one defect for about 100 O, and a uniform background cancels any charge. Its O are matched to the perfect film's by the least movement, which also names any vacant site, and a distance from the defect is from the nearest of that site and its H. r²SCAN and LAK are meta-GGAs, and HSE06 is a screened hybrid. A shift is a core electron's binding energy, as XPS sees it, less its element's mean in the perfect cell. An initial-state shift has no hole, and is that of the depth of r²SCAN's 1s level, for the metals too. A shift with the hole comes from the cost in total energy of taking an electron from one atom's O 1s, In 3d, Ga 2p or Zn 2p shell and out of the cell, while the valence electrons relax, without spin, and the atoms and the other core electrons are held. That cost less the 1s level's depth is set against its mean over eight O, or two atoms of that metal, drawn at random from the perfect cell, and the difference is added to the initial-state shift. A defect's cell is aligned with the perfect one on the levels of the half of the atoms that lie furthest from the defect. The atoms described are any hydroxyl's O, the nearest metal to any H on metal and, where electrons are trapped, the nearby metal or pair of metals whose spheres gain most s electrons in r²SCAN. Beside an H, those must also match the metals that hold the electrons in our DFT code. If that leaves no O or no metal, the most changed one is added, which is that within 4 Å whose 1s level the defect moves most, up or down. In, Ga and Zn count as bonded to O within 2.65, 2.35 and 2.5 Å, and to H within 2.45, 2.2 and 2.25, and H to O within 1.3.", "film's_making": "The film is modelled by 7 cubic, periodic and stoichiometric cells of 153 atoms, with no surface and no hydrogen of their own. A learned potential cooled each from a melt, at 30 K/ps from 1,900 to 700 K, at no pressure. Most compositions were cooled more slowly, but those like this one then tend to crystallise. 3 more of this film's cells were dropped for beginning to crystallise. r²SCAN relaxed the cells to zero pressure, though a cube keeps a shear stress of about 1 GPa, and aged them: it put a vacancy (neutral, and +2) or a proton at each O, or a hydride beside each metal atom, relaxed, undid that and relaxed again, and kept any form that was over 0.04 eV lower with no O–O or metal–metal bond. A wider search can still find lower ones. A sputtered or ALD film isn't made so, and its structure may differ.", "known_errors": "An initial-state shift can have the wrong sign beside a defect: in our first 450 or so defects, r²SCAN's hole added 0.4 to 1.0 eV at a hydroxyl, and took 0.3 to 1.0 eV from a metal with trapped electrons, 0.2 ± 0.1 from a hydride's metal and 0.1 ± 0.2 from an O beside a vacancy. Beside a charged defect that was alone, with no free carriers, the shifts would be roughly 0.2 eV higher for each positive charge and lower for each negative one, which can be 100% of them, and that isn't added. The few drawn atoms leave the zero of the shifts with a hole unsure by about 0.04 eV, or 8% of a shift of 0.5 eV. In five defects' cells, a cutoff of 600 eV or four k-points moved r²SCAN's shifts by at most 0.01 eV, or 2% of their mean size. Between gases, such shifts were within about 5% of those of PySCF with all electrons, though each metal had only two or three gases. No larger cell was tried, and no second code has repeated a film.", "lab_check": "Against hydroxyls' measured O 1s shifts in eight crystalline hydroxides and oxyhydroxides, r²SCAN's were 14% (0.16 eV) off on average, mostly too small, which passes our bar of 25%. LAK's and HSE06's were 12% off. In amorphous InGaZnO₄, ZnGa₂O₄ and ZnAl₂O₄, seven separations of O 1s from a metal's line, less the same in that metal's own oxide, were 92% (0.23 eV) off in r²SCAN, which misses that bar, though the sources themselves scatter by 0.1 to 0.3 eV. The shifts of metal–metal bonds in GaSe and InSe had the right sign and were 33% too small, but are too few for a test. No shift at a vacancy or a hydride was checked.", "series": "XPS shifts: oxygen vacancies in amorphous In–Zn oxide (In:Zn = 1:3)", "cell": {"name": "cell 7, site 83", "atoms_with_no_defect": "In18 Zn54 O81", "side_Å": 12.42, "film's_density_g/cm³": 6.03}, "charge": "0", "metals_about_the_vacant_site_in_the_perfect_film": "InZn3", "atoms_within_4_Å_of_the_defect_or_described_below,_by_their_numbers_in_this_cell,_xyz_in_Å": "the vacant site: 0.00 0.00 0.00; Zn 55: -0.16 -1.24 -0.78; Zn 33: 1.12 0.74 0.73; In 0: -2.03 0.42 0.51; Zn 66: 0.77 1.08 -2.07; O 138: -2.16 -1.26 -0.80; O 77: 2.05 1.61 -0.74; O 86: 0.34 -0.73 -2.66; Zn 37: 1.78 -2.09 1.11; O 76: -1.73 2.48 0.39; O 135: 0.61 -2.97 -0.27; O 145: 2.44 -0.32 1.86; O 93: -1.73 0.41 2.57; O 103: 1.11 2.06 2.32; O 129: -0.93 1.78 -2.70; O 101: 0.46 -2.34 2.60; Zn 46: -1.45 -0.10 -3.39; Zn 23: -0.74 2.31 2.78; Zn 41: -1.91 2.90 -1.45; Zn 21: -1.00 -1.10 3.51", "about_this_form": ["In r²SCAN this form's highest filled level lies over the conduction edge or within 0.3 eV of it, so in a larger cell the band may take its electrons."], "atoms": [{"line": "O 1s of atom 77", "is": "the most changed O within 4 Å", "neighbours_(and_how_many_O_each_metal_has)": "Zn at 1.92 Å (4 O), Zn at 1.95 Å (3 O), Zn at 1.98 Å (4 O), Zn at 2.05 Å (4 O)", "from_the_defect_Å": 2.71, "in_the_perfect_film": "Zn at 1.91 Å (4 O), Zn at 1.93 Å (4 O), Zn at 1.98 Å (4 O), Zn at 1.99 Å (4 O)", "moved_from_there_Å": 0.11, "initial-state_shift_in_r²SCAN_eV": -0.06, "of_which_the_change_from_the_perfect_film_eV": 0.15, "shift_with_the_hole_eV": {"r²SCAN": -0.15, "LAK": -0.2, "HSE06": -0.22}}, {"line": "Zn 2p of atom 55", "is": "a metal with a share of the trapped electrons", "neighbours": "O at 1.96, 2.01 and 2.01 Å; nearest metal Zn at 2.80 Å", "from_the_defect_Å": 1.48, "in_the_perfect_film": "O at 1.93, 1.95, 1.97 and 2.02 Å; nearest metal Zn at 2.83 Å", "moved_from_there_Å": 0.54, "s_electrons_gained_in_r²SCAN": 0.04, "initial-state_shift_in_r²SCAN_eV": 0.76, "of_which_the_change_from_the_perfect_film_eV": 0.8, "shift_with_the_hole_eV": {"r²SCAN": 0.08, "LAK": -0.03, "HSE06": 0.02}}], "other_atoms_within_4_Å": {"columns": "the atom (and its neighbours), its distance from the defect in Å, its initial-state shift in r²SCAN, and the change in that from the perfect film, in eV", "rows": ["Zn 33 (3 O, was 4 O) 1.53 0.61 0.88", "In 0 (4 O, was 5 O) 2.14 0.08 0.42", "Zn 66 (4 O) 2.46 0.18 0.38", "O 138 (In2Zn2) 2.63 -0.01 0.15", "O 86 (InZn3) 2.78 0.28 0.14", "Zn 37 (4 O) 2.96 0.41 0.02", "O 76 (InZn2, was InZn3) 3.05 -0.17 0.08", "O 135 (Zn4) 3.05 0.46 -0.04", "O 145 (InZn3) 3.08 -0.08 -0.06", "O 93 (InZn3) 3.13 0.52 0.06", "O 103 (Zn4) 3.29 0.47 -0.13", "O 129 (InZn3) 3.37 -0.02 0.03", "O 101 (InZn3) 3.53 0.28 -0.01", "Zn 46 (5 O, was 4 O) 3.69 -0.09 -0.08", "Zn 23 (4 O, was 5 O) 3.69 0.41 0.05", "Zn 41 (4 O) 3.76 -0.35 -0.03", "Zn 21 (4 O) 3.81 0.58 0.05"]}, "initial-state_shifts_in_r²SCAN_of_the_cell's_80_O": {"mean_change_from_the_perfect_film_of_the_10_within_4_Å_eV": 0.04, "greatest_eV": {"here": 0.58, "at_the_same_sites_in_the_perfect_film": 0.6}, "number_over_+0.8_eV": {"here": 0, "at_the_same_sites_in_the_perfect_film": 0}}, "mean_seconds_for_one_hole_on_16_vCPUs,_with_the_last_two_starting_from_r²SCAN's_orbitals": {"the start in PBEsol": 167, "r²SCAN": 297, "LAK": 483, "HSE06": 1758}, "run_times": ["r²SCAN ground state, with core levels and field gradients, in VASP, 2 runs (152 to 153 atoms): 355 to 587 s each on 16 vCPUs (AMD EPYC, Intel Xeon).", "single points with a core hole in r²SCAN, then LAK, then HSE06, in VASP, 2 runs (152 atoms): 2,164 to 3,249 s each on 16 vCPUs (AMD EPYC, Intel Xeon).", "LAK ground state, with core levels and field gradients, in VASP (152 atoms): 665 s on 16 vCPUs (Intel Xeon).", "HSE06 ground state, with core levels and field gradients, in VASP (152 atoms): 3,193 s on 16 vCPUs (AMD EPYC)."]}